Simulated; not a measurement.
{"formula": "Y2ScRu3", "space_group": "Cmmm", "property": "Bader charges", "method": {"name": "r²SCAN, with Bader's analysis of the density", "program": "our DFT code", "known_error": "In our tests on over 100 crystals, our DFT code's and VASP's mean charges of an element differed by 0.01 e in the median, and by about 0.3 e at most, in perchlorates, where our DFT code's match a calculation with all the electrons."}, "notes": ["A Bader charge is not an oxidation state: in a salt it's usually smaller, and in an alloy it also counts how the atoms share the space.", "Our own script averages the atoms' charges, and gives any maximum of the density on a bond between two like atoms of a non-metal or metalloid to those atoms.", "Electrons between the atoms, as in an electride, count as an atom's unless the density has a maximum there."], "values": {"mean_charges_e": {"Y": 1.48, "Sc": 1.5, "Ru": -1.49}, "mean_basin_volumes_Å3": {"Y": 14.0, "Sc": 10.5, "Ru": 24.0}}, "structure": {"cell": {"a": 4.701, "b": 14.117, "c": 6.663}, "sites": [["Y", "2a", 0, 0, 0], ["Y", "2d", 0, 0, 0.5], ["Y", "4i", 0, 0.3334, 0], ["Sc", "4j", 0, 0.3304, 0.5], ["Ru", "4l", 0, 0.5, 0.258], ["Ru", "8n", 0, 0.1701, 0.2613]], "relaxed_in": "r²SCAN", "starting_structure": "a calculated one from the Alexandria database"}, "ground_state": {"method": "r²SCAN", "program": "our DFT code", "energy_above_hull_meV_per_atom": 49, "magnetic_order": "none"}, "run_times": {"this_property": ["Our DFT code, r²SCAN single point with Bader charges (12 atoms, 432 k-points): 12 s on 16 vCPUs (AMD EPYC)."]}}